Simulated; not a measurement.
{"formula": "Cs2Sc2PaSe6", "space_group": "C2/m", "property": "band gap and magnetic moments under pressure", "method": {"name": "r²SCAN+rVV10, from cells of slightly less and more volume with the shape and atoms relaxed, at 0 K", "program": "dft", "known_error": "In our tests of r²SCAN on nine mostly stiff crystals without moments, the gap's dE/d ln V was on average 1.0 eV from the measured one and its dE/dP 7 meV per GPa, though a soft crystal's error per GPa can be many times that, and those tests say nothing of a magnet's slopes."}, "notes": ["The slopes leave out spin–orbit coupling, which can change them.", "The remaining notes are on the crystal's structure and ground state.", "Few compounds of Pa have been made, so a missing competing phase is likelier than usual.", "A partly filled 5f shell has several states in r²SCAN, and a calculation can end in one that is up to 0.1 eV per atom above the lowest, with another gap and another ranking of the magnetic orders.", "r²SCAN puts the filled 5f levels of protactinium too high and the empty ones too low, so the real gap may be much wider than r²SCAN's.", "With spin–orbit coupling a gap in r²SCAN+rVV10 is usually too narrow, so it needn't be nearer the real one than the gap without.", "r²SCAN+rVV10 can choose the wrong magnetic order, or give one to a crystal that really has none."], "caution": "The crystal's structure or ground state is in some doubt; see the notes after the results.", "structure": {"cell": {"a": 6.946, "b": 12.103, "c": 8.766, "beta": 105.07}, "sites": [["Cs", "4g", 0, 0.1648, 0], ["Sc", "4h", 0, 0.3332, 0.5], ["Pa", "2c", 0, 0, 0.5], ["Se", "4i", 0.2889, 0, 0.3197], ["Se", "8j", 0.232, 0.1724, 0.6794]], "relaxed_in": "r²SCAN+rVV10", "starting_structure": "a calculated one from the Alexandria database"}, "values": {"gap_slope_with_pressure_meV_per_GPa": -79.5, "gap_slope_with_log_volume_eV": 2.73, "least_direct_gap_slope_with_log_volume_eV": 2.5, "log_moment_slope_with_log_volume": 0.18, "hydrostatic_bulk_modulus_GPa": 34.3}, "ground_state": {"method": "r²SCAN+rVV10", "program": "dft", "energy_above_hull_meV_per_atom": 2, "band_gap_eV": 0.43, "band_gap_with_spin_orbit_eV": 0.29, "magnetic_order": "ferromagnetic", "kind_of_order_is_decided_in_this_method": false}, "notes_on_the_results": {"notes": ["With 2% less and more volume (steps of 0.02 in ln V), and the shape and atoms relaxed, in the same magnetic order, the pressure changes by +0.72 and −0.65 GPa, which is a bulk modulus of 34.3 GPa. Each 1% of volume changes a by 0.30%, b by 0.29% and c by 0.42%, and the angles too.", "The r²SCAN+rVV10 gap changes by −56 meV when squeezed and by +54 meV when stretched, so dE/d ln V is 2.73 eV and dE/dP is −79.5 meV per GPa.", "The least direct gap changes by −51 meV when squeezed and by +49 meV when stretched, so its dE/d ln V is 2.50 eV and its dE/dP is −72.8 meV per GPa.", "The integral of the spin density's size, which is 0.12 μB per atom, changes by −0.37% when squeezed and by +0.35% when stretched, so d ln m/d ln V is 0.18. The net moment doesn't change.", "The remaining notes are on the crystal's structure and ground state.", "The ground state's moments on protactinium are the spins alone, without the orbital moments that spin–orbit coupling brings. The real moments on protactinium, and their order, may be quite different, or they may vanish.", "The magnetic order is undecided, since the lowest states are too close to rank with confidence."]}, "run_times": {"this_property": ["r²SCAN+rVV10 relaxation in a fixed cell, 7 runs (11 atoms, 108 k-points, spin-polarised): from 84 s (1 step) to 4.3 min (5 steps) on 16 vCPUs (Intel Xeon), summing to 20 min.", "r²SCAN+rVV10 single point with band energies, 3 runs (11 atoms, 108 k-points, spin-polarised): from 24 s (bands at 44 k-points) to 44 s (bands at 61 k-points) on 16 vCPUs (Intel Xeon), summing to 94 s.", "Together these used 5.8 vCPU-hours."]}}